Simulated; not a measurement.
{"formula": "BeH2", "space_group": "Ibam", "property": "the elastic constants, and the bulk, shear and Young's moduli, in a hybrid", "method": {"name": "small strains in a hybrid, starting from the crystal as relaxed in r²SCAN0", "program": "dft", "run_in": "r²SCAN0", "as_run": ["The DFT code strained the relaxed crystal in r²SCAN0. Its stresses are corrected for a coarse k-mesh by runs of r²SCAN."], "by_quantity": ["bulk modulus: r²SCAN0, Hill's mean"], "in_general": "The crystal is strained slightly along each independent direction, in the hybrid that relaxed it and its own magnetic order. Each cell's atoms are relaxed on a coarse k-mesh, and r²SCAN's change of stress on a fine one corrects for that, except in a magnetic or correlated insulator, or where a strain nearly closes r²SCAN's gap. The moduli are Hill's means at 0 K. The DFT code relaxes the crystal and each strained cell's atoms, and gives the stresses. Our own scripts combine them and fit the constants."}, "notes": ["The DFT code strained the relaxed crystal in r²SCAN0. Its stresses are corrected for a coarse k-mesh by runs of r²SCAN."], "values": {"bulk_modulus_in_GPa": 28, "shear_modulus_in_GPa": 27, "Young's_modulus_in_GPa": 61}, "structure": {"cell": {"a": 4.091, "b": 8.929, "c": 7.618}, "sites": [["Be", "4a", 0, 0, 0.25], ["Be", "8j", 0.1222, 0.1682, 0], ["H", "8j", 0.2233, 0.8111, 0], ["H", "16k", 0.2252, 0.0883, 0.1517]], "relaxed_in": "r²SCAN0", "starting_structure": "a measured one from the Crystallography Open Database"}, "notes_on_the_results": {"notes": ["Elastic constants in GPa (atoms relaxed under strains of about 1%, x along a and y in the plane of a and b): C₁₁ = 51.2, C₁₂ = 2.5, C₁₃ = 3.0, C₂₂ = 75.6, C₂₃ = 13.8, C₃₃ = 97.2, C₄₄ = 34.1, C₅₅ = 14.8, C₆₆ = 25.6.", "A polycrystal, by Hill's mean: bulk modulus 27.8 GPa, shear modulus 26.9 GPa, Young's modulus 61.0 GPa, Poisson's ratio 0.13.", "Held at the hybrid's lattice and not its own, and with its atoms relaxed, r²SCAN gives a bulk modulus of 28.1 GPa and a shear modulus of 26.6 GPa."]}, "run_times": {"this_calculation": ["r²SCAN relaxation in a fixed cell for the elastic constants, 7 runs (18 atoms, 144 k-points): from 5 s (4 steps) to 8 s (7 steps) on 16 vCPUs, summing to 44 s.", "r²SCAN0 relaxation in a fixed cell for the elastic constants, 6 runs (18 atoms, 24 k-points): from 19 s to 41 s (both of those: 1 step) on 16 vCPUs, summing to 2.9 min.", "r²SCAN single point for the elastic constants, 12 runs (18 atoms): from 2 s (24 k-points) to 5 s (144 k-points) on 4 vCPUs, summing to 44 s.", "Together these used 61 vCPU-minutes."]}}